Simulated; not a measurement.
{"formula": "PaCl5", "space_group": "C2/c", "property": "band gap", "method": {"name": "HSE06, without phonons or spin–orbit coupling, but for the values that name the coupling", "program": "dft", "known_error": "In our three tests on gaps that end in an empty f level, HSE06 without spin–orbit coupling lay 0 to 1.1 eV above the measured optical gap."}, "notes": ["The change that spin–orbit coupling makes to the gap is from HSE06 made self-consistent with it.", "Coordinates of k are in the reciprocal axes of the conventional cell.", "The remaining notes are on the crystal's structure and ground state.", "Few compounds of Pa have been made, so a missing competing phase is likelier than usual."], "values": {"band_gap_eV": 3.83, "gap_type": "direct", "valence_top_at": "zone-boundary point k = (0, 1, 0)", "conduction_bottom_at": "zone-boundary point k = (0, 1, 0)", "least_direct_gap_eV": 3.83, "band_gap_with_spin_orbit_eV": 3.61, "least_direct_gap_with_spin_orbit_eV": 3.61}, "structure": {"cell": {"a": 7.883, "b": 11.307, "c": 8.41, "beta": 106.9}, "sites": [["Pa", "4e", 0, 0.0727, 0.25], ["Cl", "4e", 0, 0.2939, 0.25], ["Cl", "8f", 0.0097, 0.131, 0.9374], ["Cl", "8f", 0.1717, 0.4326, 0.6573]], "relaxed_in": "r²SCAN+rVV10", "starting_structure": "a measured one from the Crystallography Open Database"}, "ground_state": {"method": "r²SCAN+rVV10", "program": "dft", "energy_above_hull_meV_per_atom": 0, "band_gap_eV": 2.65, "band_gap_with_spin_orbit_eV": 2.4, "magnetic_order": "none"}, "run_times": {"this_property": ["HSE06 single point with band energies, 2 runs (12 atoms): 49 s (12 k-points, bands at 1 k-point) and 2.1 min (24 k-points, bands at 5 k-points) on 16 vCPUs (AMD EPYC).", "HSE06+SOC single point with band energies (12 atoms, 12 k-points, bands at 1 k-point): 5.0 min on 16 vCPUs (AMD EPYC).", "Together these used 2.1 vCPU-hours."]}}